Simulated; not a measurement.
{"formula": "Nb2P4O15", "space_group": "P2_1", "property": "point defect", "of": {"defect": "interstitial O"}, "method": {"name": "DD-RSH-CAM supercell at one k-point, with the atoms held where r²SCAN left them after a search in PBEsol, and corrected for its size", "program": "VASP 6.6.1, with our DFT code for the band gap and the permittivities, and pydefect 0.10.1 for the correction"}, "notes": ["Charges from +4 to −2 were calculated, in a supercell of 84 atoms whose images lie 10.7 Å apart. There, at one mean-value k-point, away from Γ, VASP relaxed 23 defect structures with PBEsol, and then, with r²SCAN, the best at each charge that the defect held. A relaxation stops, often at its first step in the second functional, once it is predicted to gain under 4 meV more in the first or 8 meV in the second, and that gain is counted. One that runs out of steps may have up to 50 meV left. The size correction (after Kumagai and Oba) uses a static permittivity of 6.6 to 8.3 by axis.", "Each charge's spin was chosen at a k-point that splits degenerate levels, and in PBEsol unless another came close there, so a higher one may be the true one. Only its likeliest places were calculated, so a lower one may have been missed. Only the nearest neighbours are listed, so longer bonds may be left out.", "The remaining notes are on the crystal's structure and ground state.", "In a wide-gap oxide of Ti, V, Nb, Ta, Mo or W, the gap in r²SCAN is typically 0 to 15% below the measured edge of absorption, by our tests."], "caution": "Some of these results are doubtful; see the notes after them.", "structure": {"cell": {"a": 8.435, "b": 6.649, "c": 10.951, "beta": 105.79}, "sites": [["Nb", "2a", 0.1961, 0, 0.4017], ["Nb", "2a", 0.2158, 0.9766, 0.8975], ["P", "2a", 0.1732, 0.6731, 0.1432], ["P", "2a", 0.1901, 0.2971, 0.6577], ["P", "2a", 0.413, 0.6149, 0.6113], ["P", "2a", 0.4163, 0.3512, 0.1456], ["O", "2a", 0.0153, 0.5566, 0.094], ["O", "2a", 0.0355, 0.4152, 0.5983], ["O", "2a", 0.1606, 0.2149, 0.3159], ["O", "2a", 0.1707, 0.809, 0.7769], ["O", "2a", 0.1735, 0.809, 0.2534], ["O", "2a", 0.1993, 0.2271, 0.7909], ["O", "2a", 0.2193, 0.1273, 0.5739], ["O", "2a", 0.2218, 0.7826, 0.0376], ["O", "2a", 0.2815, 0.7108, 0.5113], ["O", "2a", 0.3089, 0.1986, 0.0661], ["O", "2a", 0.319, 0.5193, 0.1975], ["O", "2a", 0.3451, 0.4425, 0.6823], ["O", "2a", 0.4463, 0.0215, 0.4294], ["O", "2a", 0.464, 0.957, 0.9143], ["O", "2a", 0.4818, 0.7692, 0.7213]], "relaxed_in": "r²SCAN", "starting_structure": "a calculated one from the Materials Project"}, "values": {"host_band_gap_eV": 7.9, "stable_charges": null, "transition_levels": [{"charges": "+3/+1", "above_valence_band_eV": null, "below_conduction_band_eV": null}, {"charges": "+1/0", "above_valence_band_eV": 3.98, "below_conduction_band_eV": 3.91}, {"charges": "0/-2", "above_valence_band_eV": 4.98, "below_conduction_band_eV": 2.92}]}, "ground_state": {"method": "r²SCAN", "program": "our DFT code", "energy_above_hull_meV_per_atom": 15, "magnetic_order": "none"}, "notes_on_the_results": {"notes": ["VASP then ran DD-RSH-CAM on eight of the defect's structures and on the perfect cell, with the atoms held. Those are the states that were stable in r²SCAN or might become so, and the hybrid hasn't tested any other charge. The valence-band top is the perfect cell's highest level, moved by r²SCAN's step from its k-point to the true top, and the gap of 7.9 eV is DD-RSH-CAM's by our DFT code. DD-RSH-CAM's share of exact exchange falls from 100% at short range to 35% at long range, which is the inverse of the crystal's electronic permittivity, and is half way between at 0.4 Å. Where a band edge is made of d levels whose shell isn't full, DD-RSH-CAM's gap can be far too wide: by 1 to 3 eV in the monoxides from MnO to NiO (Liu et al., 2020, J. Phys.: Condens. Matter 32, 015502). In our tests it is 0.7 eV too wide in TiO₂, whose shell is empty, and in LiCoO₂, whose cobalt has no moment, it is 6.5 eV where HSE06 gives 4.2.", "At a charge of +2 it was run only without spin, between two states that have spin. So a lower state there may have been missed, and the level that skips it isn't settled.", "As the Fermi level rises through the gap, the defect's charge seems to go from +3 to +1, then 0, then −2. (+3/+1) isn't settled, and came out 2.43 eV above the valence-band top and 5.47 eV below the conduction-band bottom. It takes more than one electron at once (negative U), and there the charge +2 lies 0.22 eV higher. (+1/0) lies 3.98 eV above the valence-band top and 3.91 eV below the conduction-band bottom. (0/−2) lies 4.98 eV above the valence-band top and 2.92 eV below the conduction-band bottom. It takes more than one electron at once (negative U), and there the charge −1 lies 0.82 eV higher.", "Counting from the valence-band top, the study from r²SCAN's energies, in HSE06's gap of 5.3 eV, has (+3/+1) at 1.06 eV; (+1/0) at 2.24 eV; (0/−2) at 3.39 eV. That puts (+3/+1) 4.28 eV, (+1/0) 3.10 eV and (0/−2) 1.95 eV below HSE06's conduction-band bottom.", "At a charge of −2, it has 1 P at 1.52 Å and 1 Nb at 2.18 Å, and one P atom has moved 1.2 Å towards it. At a charge of 0, it has 1 O at 1.47 Å. At a charge of +1, with one unpaired electron and 88% of the atoms' spin on two O, it has 1 O at 1.32 Å. At a charge of +3, with one unpaired electron and 80% of the atoms' spin on two O, it has 2 O at 1.36 Å.", "At a charge of +3, DD-RSH-CAM leaves a force of 3.6 eV/Å, net of any in the perfect cell, on an atom, so that state might gain up to some tenths of an eV by relaxing.", "The remaining notes are on the crystal's structure and ground state.", "The crystal's relaxation began in space group P1 with 42 atoms in the primitive cell, and ended within 0.03 Å of the higher symmetry of space group P2_1."], "on_the_method": {"known_error": "This sort of defect wasn't checked systematically, but donors' levels deeper than 0.1 eV were 0.4 eV from measured ones on average, and anion vacancies' 0.2 eV."}}, "run_times": {"this_property": ["Our DFT code, r²SCAN DFPT permittivity and Born charges with their ground state (42 atoms, 18 k-points, further k-points of its own for the field's response): 54 s on 16 vCPUs (AMD EPYC).", "Our DFT code, RPA@r²SCAN dielectric matrix at one q-point with its ground state (42 atoms, 2 k-points, 2,465 empty bands, 100 eV screening cutoff): 2.1 min on 16 vCPUs (Intel Xeon).", "Our DFT code, DD-RSH-CAM single point (42 atoms, 12 k-points): 6.5 min on 16 vCPUs (Intel Xeon).", "Our DFT code, DD-RSH-CAM's screened stand-in single point with band energies (42 atoms, 12 k-points, bands at 1 k-point): 6.6 min on 16 vCPUs (Intel Xeon).", "Our DFT code, r²SCAN single point, 2 runs (42 atoms): 22 s (18 k-points) and 73 s (72 k-points) on 16 vCPUs (Intel Xeon).", "Our DFT code, HSE06 single point with band energies (42 atoms, 12 k-points, bands at 1 k-point): 7.6 min on 16 vCPUs (Intel Xeon).", "Our DFT code, r²SCAN single point with band energies (42 atoms, 45 k-points, bands at 4 k-points): 46 s on 16 vCPUs (Intel Xeon).", "Our DFT code, r²SCAN DFPT Γ-point phonons, permittivity and Born charges with their ground state (42 atoms, 18 k-points, further k-points of its own for the field's response): 4.5 min on 16 vCPUs (AMD EPYC).", "pydefect, finite-size charge corrections, 40 runs: 2 to 4 s each on 4 vCPUs, summing to 99 s.", "Its runs, timed or not, include those on the perfect crystal, and the semilocal search for the defect's structures."]}}